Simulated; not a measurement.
{"formula": "CdSeCl", "space_group": "P2/m", "property": "spin–orbit splittings at the band edges", "method": {"name": "r²SCAN with spin–orbit coupling", "program": "dft", "known_error": "In our tests on 11 semiconductors with no atom heavier than tellurium, r²SCAN's split-off energies were typically 5% under the measured ones (in Carrier and Wei, arXiv:cond-mat/0403409), while its gaps are usually too narrow, and its spin splittings have had only one test against measurement (Sakano et al., arXiv:1205.3005)."}, "notes": ["The bands, and so the gap, were made self-consistent with spin–orbit coupling, with no atom moved.", "The crystal has an inversion, which with time reversal keeps every level twofold, so no band's spins are split.", "Coordinates of k are in the reciprocal axes of the conventional cell.", "The remaining notes are on the crystal's structure and ground state.", "The gap in r²SCAN+rVV10 is typically 20 to 30% too narrow, by our tests."], "structure": {"cell": {"a": 5.505, "b": 4.226, "c": 7.071, "beta": 98.45}, "sites": [["Cd", "2m", 0.1939, 0, 0.291], ["Se", "2n", 0.2112, 0.5, 0.0699], ["Cl", "2m", 0.2796, 0, 0.6519]], "relaxed_in": "r²SCAN+rVV10", "starting_structure": "a calculated one from the Alexandria database"}, "values": {"r²SCAN_gap_without_the_coupling_eV": 1.75, "r²SCAN_gap_with_the_coupling_eV": 1.74, "valence_top_at": "zone-boundary point k = (0, 0, 0.5)", "conduction_bottom_at": "near k = (0.23, 0, 0.09)", "valence_spin_splitting_meV": 0, "valence_spin_splitting_coefficient_α_eV_Å": 0, "conduction_spin_splitting_meV": 0, "conduction_spin_splitting_coefficient_α_eV_Å": 0}, "ground_state": {"method": "r²SCAN+rVV10", "program": "dft", "energy_above_hull_meV_per_atom": 74, "magnetic_order": "none"}, "notes_on_the_results": {"notes": ["Without the coupling, neither edge is a threefold level that lies clear of the other bands, so no split-off energy is given."]}, "run_times": {"this_property": ["r²SCAN single point, 2 runs (6 atoms): 13 s (60 k-points) and 17 s (240 k-points) on 4 vCPUs (Intel Xeon).", "r²SCAN single point with band energies, 3 runs (6 atoms, 60 k-points): from 9 s (bands at 10 k-points) to 15 s (bands at 120 k-points) on 4 vCPUs (Intel Xeon), summing to 34 s.", "r²SCAN+SOC single point with band energies (6 atoms, 60 k-points, with a search for the band edges over many further k-points): 8 s on 16 vCPUs (Intel Xeon).", "Together these used 6.4 vCPU-minutes."]}}